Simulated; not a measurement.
{"material": "Ca₀.₅Pb₀.₅ZrO₃/KNbO₃ on LaAl₀.₅Y₀.₅O₃(001)", "family": "junctions of perovskite oxides", "design": {"substrate": "LaAl0.5Y0.5O3", "face": "001", "first": "Ca0.5Pb0.5ZrO3", "second": "KNbO3"}, "junction": "Ca₀.₅Pb₀.₅ZrO₃/KNbO₃ on LaAl₀.₅Y₀.₅O₃(001)", "structure": "perovskite", "substrate": "LaAl₀.₅Y₀.₅O₃", "face": "(001)", "method": {"program": "dft", "version": "0.2.0 for most permittivities and relaxations of superlattices", "settings": "PAW at 520 eV. Each layer is relaxed in r²SCAN as a strained bulk crystal. Its band edges are those of a dielectric-dependent hybrid, which is PBE0 with its share of exact exchange set once to the inverse of the layer's electronic permittivity in r²SCAN. r²SCAN adds the shifts from a finer k-mesh and from spin–orbit coupling. The potentials at the atoms of an r²SCAN superlattice line up the two layers, whose middles are held while the interfaces relax, and the barriers are the mean of its two interfaces'."}, "check_against_measurements": {"summary": "The barrier for holes was compared with five measured junctions (Schafranek et al., 2011; Treske et al., 2015; Baniecki et al., 2017; Kim et al., 2019; Hoffmann et al., 2026), which are too few for a verdict. Two of the five are photoemission values that their authors think 0.3 and 0.4 eV too small, and two more junctions were left out since laboratories disagree. Its mean error was 0.58 eV in a value, more than the measured values' mean size of 0.34 eV, and 0.43 eV in a change between two junctions, which beats predicting no change (0.73 eV) only through one of the five. Two barriers calculated as 1.1 eV were measured as 0.16 and 0.30 eV, and one calculated as −0.54 eV as 0.15 eV. HSE06, which hadn't been chosen beforehand, did better on the same five, with 0.37 eV in a value and 0.16 eV in a change. The barrier for electrons did worse than predicting no change, with a mean error of 1.2 eV on six junctions, whose values were derived from valence offsets and gaps, or from tunnelling fits that their authors call underestimates (Kim et al., 2017 and 2019; Cho et al., 2021). Alloys and the gaps are unchecked.", "properties": {"barrier for holes": {"bar": "missed, with too few cases, an error in a change of 0.43 eV, against a bar of 0.35 and 0.73 for predicting no change, and an error in a value of 0.58 eV, against a bar of 0.17", "least_change_taken_as_resolved": "0.75 eV"}}, "failed": {"barrier for electrons": "an error in a change of 0.83 eV, against a bar of 0.13 and 0.27 for predicting no change"}}, "warnings": "An alloy is one small ordered cell, the interfaces are undoped, and the atoms don't vibrate. Whether a layer could be grown, or would relax its strain, separate or take another structure, is untested. Each bulk layer keeps a centre of inversion, so a ferroelectric is calculated unpolarised. The superlattice's free planes can polarise. In five junctions with a titanate, barring their moves in the plane changed the r²SCAN line-up by up to 0.05 eV. Relaxed in the DFT code's r²SCAN, eleven alloys' lattice constants lay from 0.1% below to 0.8% above the interpolated ones, so an alloy's strains can be out by that much. Two B cations in equal amounts are in rock-salt order, whose gap may be far from a random alloy's. The layers share an AO plane at one interface and a BO₂ plane at the other, and the barriers are the mean of the two. Those planes leave no charge even where the cations' valences differ, so any electron gas is left out.", "definitions": "The barrier for electrons is the second layer's conduction edge less the first's, and that for holes is the first's valence edge less the second's. Of the four methods, the last is the result, and the only one that the check against measurements speaks of. The substrate only sets the lattice in the plane. Strain is positive under tension, against a lattice that in an alloy is interpolated linearly between calculated ones.", "barriers_from_the_first_layer_into_the_second_eV": {"r²SCAN": {"electrons": -2.182, "holes": 0.805}, "HSE06": {"electrons": -2.324, "holes": 1.077}, "dielectric-dependent hybrid": {"electrons": -2.34, "holes": 0.886}, "that hybrid with spin–orbit coupling": {"electrons": -2.341, "holes": 0.89}}, "calculated_alignment": "staggered (type II)", "layers": [{"material": "Ca₀.₅Pb₀.₅ZrO₃", "is_an_ordered_model_of_an_alloy": true, "strains_along_the_cell_vectors_in_the_plane_percent": [-1.32, -1.32], "principal_strains_in_the_plane_percent": [-1.32, -1.32], "strain_along_the_growth_percent": 1.13, "mean_bonds_A": {"Zr–O": 2.095}, "mean_B_O_B_angles_degrees": {"in the plane": 149.6, "across the plane": 152.1}, "electronic_permittivity_r2scan": 5.04, "share_of_exact_exchange": 0.198, "orbitals_of_the_edges_r2scan": {"valence": {"O 2p": 0.734, "Pb 6s": 0.255, "Pb 6p": 0.006}, "conduction": {"O 2p": 0.012, "Zr 4d": 0.952, "Pb 6p": 0.029}}, "gap_eV": {"r²SCAN": 3.291, "HSE06": 4.038, "dielectric-dependent hybrid": 4.353, "that hybrid with spin–orbit coupling": 4.307}, "structure_before_relaxing_A": {"symbols": ["O", "O", "O", "O", "O", "O", "O", "O", "O", "O", "O", "O", "Zr", "Zr", "Zr", "Zr", "Ca", "Pb", "Ca", "Pb"], "cell": [[5.682, 0.0, 0.0], [0.0, 5.682, 0.0], [0.0, 0.0, 8.209185]], "positions": [[1.27845, 1.56255, -0.205205], [4.11945, 1.27845, 0.205205], [1.56255, 4.40355, -0.205205], [4.40355, 4.11945, 0.205205], [0.284133, 0.0, 2.052296], [2.556867, 2.841, 2.052296], [1.27845, 1.56255, 4.309798], [4.11945, 1.27845, 3.899387], [1.56255, 4.40355, 4.309798], [4.40355, 4.11945, 3.899387], [-0.284133, 0.0, 6.156888], [3.125133, 2.841, 6.156888], [0.0, 0.0, 0.0], [2.841, 2.841, 0.0], [0.0, 0.0, 4.104592], [2.841, 2.841, 4.104592], [2.841, 0.0, 2.052296], [0.0, 2.841, 2.052296], [2.841, 0.0, 6.156888], [0.0, 2.841, 6.156888]]}, "structure_after_relaxing_A": {"symbols": ["O", "O", "O", "O", "O", "O", "O", "O", "O", "O", "O", "O", "Zr", "Zr", "Zr", "Zr", "Ca", "Pb", "Ca", "Pb"], "cell": [[5.682, 0.0, 0.0], [0.0, 5.682, 0.0], [0.0, 0.0, 8.235699]], "positions": [[1.167783, 1.672144, 7.89731], [3.948667, 1.112778, 0.408767], [1.733333, 4.569222, 7.826933], [4.514217, 4.009856, 0.338389], [0.536434, 0.007521, 2.058925], [2.421457, 3.084595, 2.058925], [1.167783, 1.672144, 4.456239], [3.948667, 1.112778, 3.709083], [1.733333, 4.569222, 4.526616], [4.514217, 4.009856, 3.779461], [5.145566, -0.007521, 6.176774], [3.260543, 2.597405, 6.176774], [-0.0, -0.0, 0.0], [2.841, 2.841, 0.0], [-0.0, -0.0, 4.11785], [2.841, 2.841, 4.11785], [2.876243, -0.216614, 2.058925], [-0.035656, 2.701367, 2.058925], [2.805757, 0.216614, 6.176774], [0.035656, 2.980633, 6.176774]]}}, {"material": "KNbO₃", "is_an_ordered_model_of_an_alloy": false, "strains_along_the_cell_vectors_in_the_plane_percent": [0.53, 0.53], "principal_strains_in_the_plane_percent": [0.53, 0.53], "strain_along_the_growth_percent": -0.2, "mean_bonds_A": {"Nb–O": 2.004}, "mean_B_O_B_angles_degrees": {"in the plane": 180.0, "across the plane": 180.0}, "electronic_permittivity_r2scan": 5.76, "share_of_exact_exchange": 0.174, "orbitals_of_the_edges_r2scan": {"valence": {"O 2p": 1.0}, "conduction": {"Nb 4d": 1.0}}, "gap_eV": {"r²SCAN": 1.914, "HSE06": 2.791, "dielectric-dependent hybrid": 2.898, "that hybrid with spin–orbit coupling": 2.857}, "structure_before_relaxing_A": {"symbols": ["O", "O", "O", "O", "O", "O", "O", "O", "O", "O", "O", "O", "Nb", "Nb", "Nb", "Nb", "K", "K", "K", "K"], "cell": [[5.682, 0.0, 0.0], [0.0, 5.682, 0.0], [0.0, 0.0, 7.966655]], "positions": [[1.27845, 1.56255, -0.199195], [4.11945, 1.27845, 0.199195], [1.56255, 4.40355, -0.199195], [4.40355, 4.11945, 0.199195], [0.28406, 0.0, 1.991664], [2.55694, 2.841, 1.991664], [1.27845, 1.56255, 4.182522], [4.11945, 1.27845, 3.784133], [1.56255, 4.40355, 4.182522], [4.40355, 4.11945, 3.784133], [-0.28406, 0.0, 5.974992], [3.12506, 2.841, 5.974992], [0.0, 0.0, 0.0], [2.841, 2.841, 0.0], [0.0, 0.0, 3.983328], [2.841, 2.841, 3.983328], [2.841, 0.0, 1.991664], [0.0, 2.841, 1.991664], [2.841, 0.0, 5.974992], [0.0, 2.841, 5.974992]]}, "structure_after_relaxing_A": {"symbols": ["O", "O", "O", "O", "O", "O", "O", "O", "O", "O", "O", "O", "Nb", "Nb", "Nb", "Nb", "K", "K", "K", "K"], "cell": [[5.682, 0.0, 0.0], [0.0, 5.682, 0.0], [0.0, 0.0, 7.976336]], "positions": [[1.420505, 1.420508, 7.976317], [4.261505, 1.420492, 1.8e-05], [1.420495, 4.261508, 7.976317], [4.261495, 4.261492, 1.8e-05], [1.7e-05, -5e-06, 1.994084], [2.840983, 2.840995, 1.994084], [1.420505, 1.420508, 3.988186], [4.261505, 1.420492, 3.98815], [1.420495, 4.261508, 3.988186], [4.261495, 4.261492, 3.98815], [5.681983, 5e-06, 5.982252], [2.841017, 2.841005, 5.982252], [0.0, 0.0, 0.0], [2.841, 2.841, 0.0], [0.0, 0.0, 3.988168], [2.841, 2.841, 3.988168], [2.840975, -9e-06, 1.994084], [2.5e-05, 2.840991, 1.994084], [2.841025, 9e-06, 5.982252], [-2.5e-05, 2.841009, 5.982252]]}}], "superlattice": {"thicknesses_A": {"Ca₀.₅Pb₀.₅ZrO₃": 22.6, "KNbO₃": 25.9}, "atoms_held": [1, 3, 6, 8, 11, 14, 17, 20, 23, 26, 29, 31, 34, 36, 39, 42, 45, 48, 51, 53, 56, 59, 63, 66, 70, 73, 76, 79, 82, 85, 89, 92, 95, 98, 102, 105, 108, 111, 115, 118], "structure_before_relaxing_A": {"symbols": ["O", "O", "O", "O", "O", "O", "O", "O", "O", "O", "O", "O", "O", "O", "O", "O", "O", "O", "O", "O", "O", "O", "O", "O", "O", "O", "O", "O", "O", "O", "O", "O", "O", "Zr", "Zr", "Zr", "Zr", "Zr", "Zr", "Zr", "Zr", "Zr", "Zr", "Zr", "Ca", "Ca", "Ca", "Pb", "Pb", "Pb", "Ca", "Ca", "Pb", "Pb", "Pb", "O", "O", "O", "O", "O", "O", "O", "O", "O", "O", "O", "O", "O", "O", "O", "O", "O", "O", "O", "O", "O", "O", "O", "O", "O", "O", "O", "O", "O", "O", "O", "O", "O", "O", "O", "O", "O", "O", "O", "Nb", "Nb", "Nb", "Nb", "Nb", "Nb", "Nb", "Nb", "Nb", "Nb", "Nb", "Nb", "Nb", "K", "K", "K", "K", "K", "K", "K", "K", "K", "K", "K", "K", "K"], "cell": [[5.682, 0.0, 0.0], [0.0, 5.682, 0.0], [0.0, 0.0, 48.571264]], "positions": [[1.167783, 1.672144, 48.232875], [1.167783, 1.672144, 7.89731], [1.167783, 1.672144, 16.133009], [3.948667, 1.112778, 8.644466], [3.948667, 1.112778, 16.880165], [1.733333, 4.569222, 48.162498], [1.733333, 4.569222, 7.826933], [1.733333, 4.569222, 16.062632], [4.514217, 4.009856, 8.574088], [4.514217, 4.009856, 16.809787], [0.536434, 0.007521, 2.058925], [0.536434, 0.007521, 10.294624], [0.536434, 0.007521, 18.530323], [2.421457, 3.084595, 2.058925], [2.421457, 3.084595, 10.294624], [2.421457, 3.084595, 18.530323], [1.167783, 1.672144, 4.456239], [1.167783, 1.672144, 12.691938], [1.167783, 1.672144, 20.927637], [3.948667, 1.112778, 3.709083], [3.948667, 1.112778, 11.944782], [3.948667, 1.112778, 20.180481], [1.733333, 4.569222, 4.526616], [1.733333, 4.569222, 12.762315], [1.733333, 4.569222, 20.998014], [4.514217, 4.009856, 3.779461], [4.514217, 4.009856, 12.01516], [4.514217, 4.009856, 20.250859], [5.145566, 5.674479, 6.176774], [5.145566, 5.674479, 14.412473], [3.260543, 2.597405, 6.176774], [3.260543, 2.597405, 14.412473], [3.260543, 2.597405, 22.648172], [0.0, 0.0, -0.0], [0.0, 0.0, 8.235699], [0.0, 0.0, 16.471398], [2.841, 2.841, 8.235699], [2.841, 2.841, 16.471398], [0.0, 0.0, 4.11785], [0.0, 0.0, 12.353549], [0.0, 0.0, 20.589248], [2.841, 2.841, 4.11785], [2.841, 2.841, 12.353549], [2.841, 2.841, 20.589248], [2.876243, 5.465386, 2.058925], [2.876243, 5.465386, 10.294624], [2.876243, 5.465386, 18.530323], [5.646344, 2.701367, 2.058925], [5.646344, 2.701367, 10.294624], [5.646344, 2.701367, 18.530323], [2.805757, 0.216614, 6.176774], [2.805757, 0.216614, 14.412473], [0.035656, 2.980633, 6.176774], [0.035656, 2.980633, 14.412473], [0.035656, 2.980633, 22.648172], [1.420505, 1.420508, 24.642237], [1.420505, 1.420508, 32.618573], [1.420505, 1.420508, 40.594909], [4.261505, 1.420492, 24.642274], [4.261505, 1.420492, 32.61861], [4.261505, 1.420492, 40.594946], [4.261505, 1.420492, 1.8e-05], [1.420495, 4.261508, 24.642237], [1.420495, 4.261508, 32.618573], [1.420495, 4.261508, 40.594909], [4.261495, 4.261492, 24.642274], [4.261495, 4.261492, 32.61861], [4.261495, 4.261492, 40.594946], [4.261495, 4.261492, 1.8e-05], [1.7e-05, 5.681995, 26.63634], [1.7e-05, 5.681995, 34.612676], [1.7e-05, 5.681995, 42.589012], [2.840983, 2.840995, 26.63634], [2.840983, 2.840995, 34.612676], [2.840983, 2.840995, 42.589012], [1.420505, 1.420508, 28.630442], [1.420505, 1.420508, 36.606778], [1.420505, 1.420508, 44.583114], [4.261505, 1.420492, 28.630406], [4.261505, 1.420492, 36.606742], [4.261505, 1.420492, 44.583078], [1.420495, 4.261508, 28.630442], [1.420495, 4.261508, 36.606778], [1.420495, 4.261508, 44.583114], [4.261495, 4.261492, 28.630406], [4.261495, 4.261492, 36.606742], [4.261495, 4.261492, 44.583078], [5.681983, 5e-06, 22.648172], [5.681983, 5e-06, 30.624508], [5.681983, 5e-06, 38.600844], [5.681983, 5e-06, 46.57718], [2.841017, 2.841005, 30.624508], [2.841017, 2.841005, 38.600844], [2.841017, 2.841005, 46.57718], [0.0, 0.0, 24.642256], [0.0, 0.0, 32.618592], [0.0, 0.0, 40.594928], [2.841, 2.841, 24.642256], [2.841, 2.841, 32.618592], [2.841, 2.841, 40.594928], [2.841, 2.841, 0.0], [0.0, 0.0, 28.630424], [0.0, 0.0, 36.60676], [0.0, 0.0, 44.583096], [2.841, 2.841, 28.630424], [2.841, 2.841, 36.60676], [2.841, 2.841, 44.583096], [2.840975, 5.681991, 26.63634], [2.840975, 5.681991, 34.612676], [2.840975, 5.681991, 42.589012], [2.5e-05, 2.840991, 26.63634], [2.5e-05, 2.840991, 34.612676], [2.5e-05, 2.840991, 42.589012], [2.841025, 9e-06, 22.648172], [2.841025, 9e-06, 30.624508], [2.841025, 9e-06, 38.600844], [2.841025, 9e-06, 46.57718], [5.681975, 2.841009, 30.624508], [5.681975, 2.841009, 38.600844], [5.681975, 2.841009, 46.57718]]}, "structure_after_relaxing_A": {"symbols": ["O", "O", "O", "O", "O", "O", "O", "O", "O", "O", "O", "O", "O", "O", "O", "O", "O", "O", "O", "O", "O", "O", "O", "O", "O", "O", "O", "O", "O", "O", "O", "O", "O", "Zr", "Zr", "Zr", "Zr", "Zr", "Zr", "Zr", "Zr", "Zr", "Zr", "Zr", "Ca", "Ca", "Ca", "Pb", "Pb", "Pb", "Ca", "Ca", "Pb", "Pb", "Pb", "O", "O", "O", "O", "O", "O", "O", "O", "O", "O", "O", "O", "O", "O", "O", "O", "O", "O", "O", "O", "O", "O", "O", "O", "O", "O", "O", "O", "O", "O", "O", "O", "O", "O", "O", "O", "O", "O", "O", "Nb", "Nb", "Nb", "Nb", "Nb", "Nb", "Nb", "Nb", "Nb", "Nb", "Nb", "Nb", "Nb", "K", "K", "K", "K", "K", "K", "K", "K", "K", "K", "K", "K", "K"], "cell": [[5.682, 0.0, 0.0], [0.0, 5.682, 0.0], [0.0, 0.0, 48.571264]], "positions": [[1.305624, 1.628285, 48.529955], [1.167783, 1.672144, 7.89731], [1.145868, 1.688257, 16.146262], [3.948667, 1.112778, 8.644466], [3.920682, 1.089323, 16.850226], [1.622118, 4.403275, 48.515888], [1.733333, 4.569222, 7.826933], [1.741718, 4.586477, 16.098763], [4.514217, 4.009856, 8.574088], [4.535411, 3.984812, 16.762682], [0.449896, 0.019902, 2.091969], [0.536434, 0.007521, 10.294624], [0.463195, 0.082673, 18.505984], [2.518546, 3.034366, 2.046934], [2.421457, 3.084595, 10.294624], [2.509919, 3.033736, 18.517099], [1.129867, 1.6929, 4.420327], [1.167783, 1.672144, 12.691938], [1.07058, 1.754707, 20.833109], [3.905126, 1.071592, 3.708253], [3.948667, 1.112778, 11.944782], [3.959266, 1.102016, 20.172741], [1.734222, 4.575528, 4.489817], [1.733333, 4.569222, 12.762315], [1.733543, 4.554977, 20.642427], [4.552399, 3.955067, 3.858819], [4.514217, 4.009856, 12.01516], [4.569072, 3.942235, 20.541958], [5.138649, 5.691753, 6.186552], [5.145566, 5.674479, 14.412473], [3.245631, 2.583088, 6.172116], [3.260543, 2.597405, 14.412473], [3.069147, 2.806303, 22.730177], [0.001234, -0.020555, 0.049658], [0.0, 0.0, 8.235699], [-0.030341, 0.000221, 16.445057], [2.841, 2.841, 8.235699], [2.845629, 2.840403, 16.457614], [-0.034598, 0.002517, 4.141022], [0.0, 0.0, 12.353549], [0.03569, -0.012756, 20.551592], [2.839294, 2.837239, 4.114384], [2.841, 2.841, 12.353549], [2.801003, 2.804131, 20.569746], [2.805753, 5.483676, 1.994972], [2.876243, 5.465386, 10.294624], [2.792496, 5.470559, 18.516195], [5.654926, 2.733566, 2.051884], [5.646344, 2.701367, 10.294624], [5.647622, 2.6701, 18.557436], [2.796516, 0.210405, 6.170685], [2.805757, 0.216614, 14.412473], [0.024068, 2.97606, 6.167954], [0.035656, 2.980633, 14.412473], [-0.117168, 2.953281, 22.604638], [1.463308, 1.430085, 24.64617], [1.420505, 1.420508, 32.618573], [1.461628, 1.435689, 40.586911], [4.316293, 1.430382, 24.740575], [4.261505, 1.420492, 32.61861], [4.29688, 1.420706, 40.601346], [4.043329, 1.309603, 0.362778], [1.462714, 4.252581, 24.635409], [1.420495, 4.261508, 32.618573], [1.46183, 4.256266, 40.584622], [4.302004, 4.276796, 24.742847], [4.261495, 4.261492, 32.61861], [4.296695, 4.271087, 40.600539], [4.329523, 4.132249, 0.294874], [0.080291, 5.681507, 26.680427], [1.7e-05, 5.681995, 34.612676], [0.065356, 5.687959, 42.569451], [2.861307, 2.840242, 26.663623], [2.840983, 2.840995, 34.612676], [2.853086, 2.852698, 42.595848], [1.460211, 1.432917, 28.664833], [1.420505, 1.420508, 36.606778], [1.468039, 1.44731, 44.605958], [4.299087, 1.413655, 28.645224], [4.261505, 1.420492, 36.606742], [4.299987, 1.433738, 44.533439], [1.460547, 4.252378, 28.664941], [1.420495, 4.261508, 36.606778], [1.466615, 4.258891, 44.615382], [4.298494, 4.272737, 28.645325], [4.261495, 4.261492, 36.606742], [4.294435, 4.282154, 44.541997], [5.607015, -0.036069, 22.723477], [5.703108, 0.000628, 30.638307], [5.681983, 5e-06, 38.600844], [5.62856, 0.022747, 46.527225], [2.870128, 2.841349, 30.637319], [2.841017, 2.841005, 38.600844], [2.974915, 2.835397, 46.607884], [-0.130122, 0.023881, 24.679195], [0.0, 0.0, 32.618592], [-0.13543, 0.004508, 40.607071], [2.72018, 2.851004, 24.683621], [2.841, 2.841, 32.618592], [2.706643, 2.84576, 40.578192], [2.793183, 2.828181, -0.011206], [-0.136032, 0.000297, 28.645517], [0.0, 0.0, 36.60676], [-0.14193, 0.016849, 44.593728], [2.703176, 2.840688, 28.655856], [2.841, 2.841, 36.60676], [2.719852, 2.854886, 44.551421], [2.783753, 5.685008, 26.675902], [2.840975, 5.681991, 34.612676], [2.778551, 5.690966, 42.582086], [-0.053771, 2.85039, 26.684956], [2.5e-05, 2.840991, 34.612676], [-0.0562, 2.851693, 42.577917], [2.809089, 0.02817, 22.680116], [2.812417, 0.0003, 30.650734], [2.841025, 9e-06, 38.600844], [2.803067, 0.024462, 46.549018], [5.651647, 2.841487, 30.65026], [5.681975, 2.841009, 38.600844], [5.659696, 2.871748, 46.547243]]}}, "run_times": ["r²SCAN relaxation of a strained layer in the DFT code, 4 runs (20 atoms): 23 to 78 s each on 16 vCPUs (AMD EPYC, Intel Xeon).", "r²SCAN bands and permittivity of a strained layer in the DFT code, 2 runs (20 atoms): 46 to 84 s each on 16 vCPUs (AMD EPYC, Intel Xeon).", "r²SCAN, HSE06, dielectric-dependent hybrid and spin–orbit levels of a strained layer in the DFT code, 2 runs (20 atoms): 61 to 150 s each on 16 vCPUs (AMD EPYC).", "r²SCAN relaxation of the superlattice (120 atoms): 236 s on 16 vCPUs (AMD EPYC)."]}